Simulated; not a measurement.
{"formula": "BiTaO4", "space_group": "C2/c", "property": "refractive index and optical absorption", "method": {"name": "r²SCAN by independent particles, moved to HSE06's gap, without excitons, local fields, phonons or spin–orbit coupling", "program": "dft", "known_error": "In our tests on 54 crystals with direct gaps over 1.2 eV, it missed the refractive index measured below the gap by 3% on average, while Abbe numbers were about a quarter too high, and absorption near the edge was often only half the measured."}, "notes": ["If p, d or f levels of Bi form a band edge, spin–orbit coupling mixes them, which can brighten a weak or forbidden transition, though not one that parity forbids, and can shrink the spread between polarisations.", "The onsets share the error of HSE06's gap. In our tests on 25 oxides of early transition metals to which it gave 2 to 4 eV, HSE06 missed the measured gap, mostly an edge of absorption, by 0.4 eV on average, and was usually too wide.", "Coordinates of k are in the reciprocal axes of the conventional cell.", "The remaining notes are on the crystal's structure and ground state.", "With spin–orbit coupling a gap in r²SCAN is usually too narrow, so it needn't be nearer the real one than the gap without."], "caution": "Some of these results are doubtful; see the notes after them.", "structure": {"cell": {"a": 5.988, "b": 12.754, "c": 5.337, "beta": 112.09}, "sites": [["Bi", "4e", 0, 0.1723, 0.25], ["Ta", "4e", 0, 0.4326, 0.25], ["O", "8f", 0.1891, 0.455, 0.6452], ["O", "8f", 0.2325, 0.3229, 0.2786]], "relaxed_in": "r²SCAN", "starting_structure": "a calculated one from the Alexandria database"}, "values": {"refractive_index_at_long_wavelengths": 2.18, "electronic_permittivity": 4.75, "refractive_index_at_589_nm": 2.26, "refractive_index_at_589_nm_by_polarisation": {"at 23° from c": 2.03, "along b": 2.36, "at 45° from a": 2.37}, "birefringence_at_long_wavelengths": 0.308, "birefringence_at_589_nm": 0.343, "abbe_number": 21, "onset_of_direct_absorption_at_1_per_μm_eV": 3.88, "onset_above_band_gap_eV": 0.28, "onset_of_direct_absorption_at_10_per_μm_eV": 4.71, "direct_absorption_at_589_nm_per_μm": 0, "efficiency_of_an_ideal_solar_cell_0.5_μm_thick_by_direct_absorption_percent": 0.1}, "ground_state": {"method": "r²SCAN", "program": "dft", "energy_above_hull_meV_per_atom": 147, "magnetic_order": "none"}, "notes_on_the_results": {"notes": ["Every transition is moved up by 0.80 eV, which makes the least direct gap 3.85 eV, as in HSE06. The band gap in HSE06 is 3.60 eV, and without phonons nothing is absorbed between the two.", "The transition across r²SCAN's least direct gap, at a point near k = (0.26, 1, −0.39), is weak: its Kane energy 2|p|²/m is 0.17 eV, as a mean over polarisations. The first transition at that point whose mean Kane energy is 1 eV or more lies 1.53 eV higher.", "Some polarisation reaches 1 per μm at 3.85 eV, and at 4.20 eV all of them do, a spread of 0.35 eV. The first polarisation lies at 14° from a and the last along b, 90° apart.", "Up to 11 eV, the mean ε₂, smoothed by 0.1 eV, has a peak of 7.5 at 5.8 eV.", "Spin–orbit coupling, which is left out, narrows the least direct gap by 0.51 eV, and may move the onsets by as much. A solar cell's efficiency could be far from this one.", "The remaining notes are on the crystal's structure and ground state.", "The crystal lies 147 meV per atom above another structure of this formula, a measured one (COD 1532721) in space group Pnna.", "Without spin–orbit coupling, a wide gap in r²SCAN of an oxide of Bi is typically within about 10% of the measured edge of absorption."]}, "run_times": {"this_property": ["HSE06 single point with band energies (12 atoms, 48 k-points, bands at 8 k-points): 14 s on 16 vCPUs (AMD EPYC).", "r²SCAN single point with independent-particle optics (12 atoms, 108 k-points, 102 bands, k·p interpolation between the k-points): 50 s on 4 vCPUs (AMD EPYC).", "r²SCAN single point with independent-particle optics (12 atoms, 108 k-points, 1 k-point for the optics, 31 empty bands): 15 s on 4 vCPUs (AMD EPYC).", "Together these used 8.1 vCPU-minutes."]}}